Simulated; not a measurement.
{"formula": "Ba2Pt5Si", "space_group": "I4mm", "property": "electric field gradients and quadrupole couplings", "method": {"name": "r²SCAN", "program": "dft", "known_error": "These runs use's own PAW data, which differ from the ground state's."}, "notes": ["The gradients are for atoms at rest. Vzz is the tensor's principal value of largest size. A coupling is the size of eQVzz/h, for the isotope's tabulated quadrupole moment Q (Stone, IAEA, INDC(NDS)-0833, 2021). A site's number counts its element's sites in the structure's order.", "Spin–orbit coupling is left out, which can move the gradients at and beside Pt. In our tests it moved some heavy elements' by next to nothing, and Bi's in Bi₂Se₃ by over half."], "caution": "Some of these results are doubtful; see the notes after them.", "values": {"sites": {"Ba": {"Vzz_1e21_V_per_m2": 18.4, "asymmetry": 0.23, "isotope": "137Ba", "quadrupole_coupling_size_MHz": 105, "highest_NQR_line_MHz": 53.0}, "Pt1": {"Vzz_1e21_V_per_m2": -37.2, "asymmetry": 0.0, "Vzz_axis": "along c (towards a neighbouring Si)"}, "Pt2": {"Vzz_1e21_V_per_m2": -17.7, "asymmetry": 0.93, "Vzz_axis": "towards a neighbouring Si"}, "Si": {"Vzz_1e21_V_per_m2": 0.01}}}, "structure": {"cell": {"a": 5.848, "c": 10.649}, "sites": [["Ba", "4b", 0, 0.5, 0], ["Pt", "2a", 0, 0, 0.0639], ["Pt", "8c", 0.2361, 0.2361, 0.2525], ["Si", "2a", 0, 0, 0.8375]], "relaxed_in": "r²SCAN", "starting_structure": "a calculated one from the Alexandria database"}, "ground_state": {"method": "r²SCAN", "program": "dft", "energy_above_hull_meV_per_atom": 99, "magnetic_order": "none"}, "notes_on_the_results": {"notes": ["By Löwdin's projections in the DFT code, Pt1's d orbitals hold 9.09 electrons, and dxy + dx²−y² − (dxz + dyz)/2 − dz² is +0.14, with z along the axis of Vzz; Pt2's d orbitals hold 9.08 electrons, and dxy + dx²−y² − (dxz + dyz)/2 − dz² is +0.19, with z along the axis of Vzz. These counts move charge from anions to cations, so they compare only between sites with like neighbours, and to about 0.03 electron. A positive imbalance makes Vzz more positive, but uneven p orbitals, which aren't counted, often outweigh it.", "The gradient at Pt1 and Pt2 is what is left of large parts that cancel.", "At Ba and Si, a coarser mesh of k-points may change the gradient by up to a quarter, or by 0.04 × 10²¹ V/m² where it is small.", "We haven't compared a gradient at Pt1 and Pt2 with measurement, so the known error doesn't cover it.", "At Si the asymmetry comes out as 0.00. Only Vzz is given as a value, and it shows only that the gradient is near zero, since in a metal so small a one may be mostly the k-mesh's noise.", "Where the asymmetry is near 1, Vzz's sign and axis say little."]}, "run_times": {"this_property": ["r²SCAN single point with electric field gradients (8 atoms, 2,304 k-points): 1.7 min on 4 vCPUs (Intel Xeon).", "r²SCAN single point with electric field gradients on a coarser k-mesh as a check (8 atoms, 1,024 k-points): 1.7 min on 4 vCPUs (Intel Xeon).", "r²SCAN single point (8 atoms, 600 k-points): 65 s on 4 vCPUs (Intel Xeon).", "Together these used 18 vCPU-minutes."]}}